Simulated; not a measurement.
{"formula": "LaNiPdSn2", "space_group": "P4/nmm", "property": "Mössbauer parameters", "of": {"nucleus": "119Sn"}, "method": {"name": "r²SCAN", "program": "dft", "known_error": "In our tests its isomer shifts missed 27 measured ones by 0.12 mm/s on average, and its splittings were typically a quarter off, and too large for tin(II)."}, "notes": ["The parameters are for atoms at rest. Velocities are for the γ ray of 23.87 keV. The splitting has the sign of eQVzz, for the excited level's tabulated quadrupole moment Q of −132 mb (Stone, IAEA, INDC(NDS)-0833, 2021). A site's number counts its element's sites in the structure's order.", "The isomer shift is against CaSnO₃ or SnO₂, from the density at the nucleus by a straight line that is fitted to the measured shifts of 27 sites. How well it ranks similar crystals hasn't been tested.", "Spin–orbit coupling is left out, which can move the gradients at and beside Sn. In our tests it moved some heavy elements' by next to nothing, and Bi's in Bi₂Se₃ by over half."], "structure": {"origin_choice": 2, "cell": {"a": 4.51, "c": 10.638}, "sites": [["La", "2c", 0.25, 0.25, 0.2344], ["Ni", "2a", 0.75, 0.25, 0], ["Pd", "2c", 0.25, 0.25, 0.6393], ["Sn", "2b", 0.75, 0.25, 0.5], ["Sn", "2c", 0.25, 0.25, 0.8886]], "relaxed_in": "r²SCAN", "starting_structure": "a calculated one from the Open Quantum Materials Database"}, "values": {"sites": {"Sn1": {"isomer_shift_mm_per_s": 1.77, "quadrupole_splitting_mm_per_s": 1.21, "Vzz_1e21_V_per_m2": -14.6, "asymmetry": 0, "Vzz_axis": "along c"}, "Sn2": {"isomer_shift_mm_per_s": 1.68, "quadrupole_splitting_mm_per_s": -0.23, "Vzz_1e21_V_per_m2": 2.8, "asymmetry": 0, "Vzz_axis": "along c (towards a neighbouring Pd)"}}, "mean_isomer_shift_mm_per_s": 1.73}, "ground_state": {"method": "r²SCAN", "program": "dft", "energy_above_hull_meV_per_atom": 30, "magnetic_order": "none"}, "notes_on_the_results": {"notes": ["By Löwdin's projections, Sn1's valence shell holds 1.38 s and 2.79 p electrons, of which the p orbital along the axis of Vzz holds 1.08 electrons, and the two across it 0.86 each on average; Sn2's valence shell holds 1.41 s and 3.11 p electrons, of which the p orbital along the axis of Vzz holds 1.01 electrons, and the two across it 1.05 each on average. These counts move charge from anions to cations, so they compare only between sites with like neighbours, and to about 0.03 electron. In our tests such counts followed large changes of a gradient, but not always those of about 10%. In a few test crystals an s electron was worth about +3.6 mm/s of shift, and a p electron −0.4.", "The remaining notes are on the crystal's structure and ground state.", "The crystal lies 30 meV per atom above another structure of this formula, one built by analogy with a form of LaNiCuSn₂, in space group P4/nmm too but with its atoms arranged differently."]}, "run_times": {"this_property": ["r²SCAN single point with electric field gradients (10 atoms, 1,960 k-points): 15 s on 16 vCPUs (AMD EPYC).", "r²SCAN single point with electric field gradients (10 atoms, 800 k-points): 54 s on 4 vCPUs (Intel Xeon).", "r²SCAN single point (10 atoms, 384 k-points): 43 s on 4 vCPUs (Intel Xeon).", "Together these used 10 vCPU-minutes."]}}